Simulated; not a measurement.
{"formula": "Ni2S3", "space_group": "R-3c", "property": "magnetic ground state among collinear orders", "method": {"name": "r²SCAN", "program": "dft", "known_error": "On metals of V to Ni other than oxides and halides in our tests, it told rightly whether a magnet has a net moment or is an antiferromagnet in 82 of 96, made strong magnets' net moments 14% too large on average, and gave moments to 13 of 22 that have no magnetic order. Its competing phases and elements may have used any of our builds. Put on one zero, their energies agreed within 0.13 meV per atom in nine of ten, but about one magnetic run in fifty ended in another state."}, "notes": ["The moments are spins alone, and a site's is that within a sphere whose radius is about 0.4 of its atom's shortest bond.", "Plain r²SCAN's moments in the antiferromagnetic metals that we tested were about right where the measured ones are large, but 1 to 2 μB too high where those are about 2 μB or less. Plain r²SCAN also gives moments, small or large, to many metals that have no magnetic order.", "Without a U, r²SCAN can turn an insulating sulfide or selenide with moments into a metal, as r²SCAN did GaV₄S₈ in our tests, though most such metals had no gap in HSE06 either."], "caution": "Some of these results are doubtful; see the notes after them.", "values": {"magnetic_order": "antiferromagnetic", "kind_of_order_is_decided_in_this_method": true, "net_moment_μB_per_formula_unit": 0.0, "site_moments_μB": {"Ni": [0.55, -0.55]}, "list_of_orders": [{"order": "the ground state's order (spins opposed in all of the Ni–Ni pairs at 2.96 Å, all at 3.36 Å and none at 4.20 Å)", "energy_meV_per_magnetic_atom": -9.5}, {"order": "spins opposed in none of the Ni–Ni pairs at 2.96 Å, 1/3 at 3.36 Å and 1/3 at 4.20 Å (0.4 μB on Ni)", "energy_meV_per_magnetic_atom": -4.3}, {"order": "spins opposed in none of the Ni–Ni pairs at 2.96 Å, 2/3 at 3.36 Å and 2/3 at 4.20 Å (0.4 μB on Ni)", "energy_meV_per_magnetic_atom": -3.6}, {"order": "parallel spins (0.2 μB on Ni)", "energy_meV_per_magnetic_atom": -1.1}, {"order": "no moments", "energy_meV_per_magnetic_atom": 0}]}, "structure": {"cell": {"a": 5.79, "c": 15.363}, "sites": [["Ni", "12c", 0, 0, 0.1529], ["S", "18e", 0.3058, 0, 0.25]], "relaxed_in": "r²SCAN", "starting_structure": "a calculated one from the Alexandria database"}, "ground_state": {"method": "r²SCAN", "program": "dft", "energy_above_hull_meV_per_atom": 94}, "notes_on_the_results": {"notes": ["By their coarse meshes of k-points, the list's energies can be several meV off.", "Spins are opposed in all of the Ni–Ni pairs at 2.98 Å and in all at 3.37 Å. The spins form alternating (012) layers, 1.6 to 2.6 Å apart. DFT often gives a metal weak moments that the real one lacks, so this one's may not be real.", "This is the lowest state found from 11 collinear starts. The list's distances and energies, per Ni, are from rougher runs with fewer k-points, on the structure relaxed from parallel spins. With the two compared states relaxed and with the full k-points, this state lies 9.3 meV per Ni below the state without moments."]}}